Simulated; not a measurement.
{"fragment": "HF", "formula": "HF", "covered_by": "F*, 10 in the cell, or 9.8 a nm²", "face": "Ru(0001)", "about": "Part of a network of reactions for the thermal atomic layer deposition of Ru on itself. The slab was cut from the crystal at rev-vdW-DF2's lattice (a = 2.711, c = 4.276 Å), and is 6.4 Å thick, with its lowest 50% of atoms held. In rev-vdW-DF2's tests of this slab with Cl, CO and an adatom, a finer k-mesh than the energies' moved an energy of adsorption by up to 0.01 eV (0.5%), a wider cell (where the site was the same) by 0.01 eV (0.6%), and more held layers by 0.07 eV (3.3%), where the percentages are of those energies' mean size.", "method": "Plane-wave PAW DFT in our DFT code. rev-vdW-DF2 made the structures and vibrations, from starts that learned potentials proposed, and r²SCAN+rVV10, optB88-vdW and RPBE are single points on those structures. optB88-vdW is close kin to rev-vdW-DF2, so their agreement shows little. RPBE has no dispersion, so it binds large fragments too weakly, to the slab and to each other. A star marks what is adsorbed. Energies are electronic, with no zero-point energy unless they say so. PET-MAD ran with D3 dispersion. The slab is Ru64, with its lowest 32 atoms held, in a cell of 1.02 nm² by 22.5 Å, with a dipole correction. Its k-mesh is 2×2 shifted for structures and 3×3 shifted for energies, which are extrapolated from a Gaussian smearing of 0.2 eV. Each energy had a search for lower electronic states. rev-vdW-DF2's also tested for a magnet, and the other methods have spin only where it found one. In a bond or a structure the slab's atoms are marked (s) and the layer's (l), and z is from the slab's highest atom under the layer alone. Atoms count as bonded within 1.22 times the sum of their covalent radii plus 0.1 Å, and hollows of different stacking aren't told apart. Wavenumbers are with the slab held still, so by the reduced mass the stretch of a bond to one of its atoms is too low, by up to about half where that atom is much the lighter. The layer is held still too, so the stretch of a heavy atom's bond to one of its light atoms can be several times too low. The layer's copies are spectators, and whatever the equation names is added to them. Every structure has that same count, which stay whole on the slab but are arranged anew, and its energy is taken against the layer alone, as its own search arranged it, which needn't be the lowest way. What is added can squeeze the spectators into the rest of a small cell, which can cost more than on a wide face at this coverage. Only a metal atom that is added, bare or in a complex, may bond to spectators, and not if one of its ligands is their like. Any other bond to one counts as another species, and so as another step. Whether such a layer would form, or last at a process's temperature, isn't tested here.", "the_layer_alone_in_rev-vdW-DF2": {"copies_by_their_bonds": {"F to 3 Ru": 6, "F to 1 Ru": 4}}, "known_errors": ["Against 9 binding energies of H, O and small molecules on Ru, Rh and Ir, derived from measurements, the mean absolute error was 0.33 eV (29% of the mean size) in rev-vdW-DF2, 0.49 (43%) in r²SCAN+rVV10, 0.33 (29%) in optB88-vdW and 0.29 (25%) in RPBE. In rev-vdW-DF2, all of them were too strong. RPBE's error is mostly that of NH₃ and two alkanes, which it binds too weakly or not at all. In rev-vdW-DF2, 7 differences between them of over 0.2 eV (0.61 on average) were 25% off, and 100% had the right sign. So rev-vdW-DF2 missed our pass mark (0.2 eV and 25%, with differences under 50% off and 85% right in sign). Trends between faces are barely tested. No measured case had a halogen, a precursor or a large ligand, or was on Mo or a compound.", "That check is of clean faces. Among spectators only two values were checked, water's binding among O on Ru and CO's barrier to burning among O on Rh (with 0.44 of a layer, against the measured 0.5), and the mean absolute error was 0.18 eV (20% of the mean size) in rev-vdW-DF2, 0.33 (37%) in r²SCAN+rVV10, 0.18 (21%) in optB88-vdW and 0.27 (30%) in RPBE. These are too few for a pass.", "A lower arrangement may exist. A fragment that is no step's reactant has seldom had such a start.", "Of 161 random states and tops on covered faces, a search twice as long from another seed found one lower by over 0.1 eV for 29 (18%), by 1.12 eV at most, and only a higher one for 25. It found one for 1 of the 2 that had none.", "In 14 random cases with no spin in the narrower cells, VASP's r²SCAN+rVV10 gave the saddles' heights over their two ends within 0.008 eV of this program's on average (1.0% of their mean size), and 0.04 eV at worst."], "search": "The learned potential PET-MAD relaxed 56 starts, and then 32 changes to the lowest. Some were set aside, as it bonded to a spectator (39 starts). Another learned potential relaxed the lowest again. DFT relaxed 3 of the proposed structures.", "reaction": "HF(g) → HF*", "its_energy_eV": {"covered": {"rev-vdW-DF2": -0.73, "r²SCAN+rVV10": -0.92, "optB88-vdW": -0.76, "RPBE": -0.25, "range": "0.67 eV, 101% of their mean size (0.19 eV without RPBE)", "signs": "agree"}, "clean": {"rev-vdW-DF2": -0.22, "r²SCAN+rVV10": -0.33, "optB88-vdW": -0.23, "RPBE": 0.04}}, "rise_from_the_clean_face_eV": {"rev-vdW-DF2": -0.52, "r²SCAN+rVV10": -0.59, "optB88-vdW": -0.53, "RPBE": -0.29, "range": "0.30 eV, 62% of their mean size (0.07 eV without RPBE)", "signs": "agree"}, "in_rev-vdW-DF2": {"bonded": "F to 1 Ru", "bonded_on_the_clean_face": "no bond to the slab", "bonds_to_the_slab_Å": {"F1–Ru(s)": [2.19]}, "own_bonds_Å": {"F1–H2": 1.05}, "bader_charge_e": 0.03, "bader_charges_e": {"F1": -0.68, "H2": 0.71}, "work_function_eV": {"the_layer_alone": 7.27, "with_it": 7.17}, "wavenumbers_cm-1": "142 239 346 981 1163 1976", "to_the_nearest_spectators_Å": ["H2–F(l) 1.31", "F1–F(l) 2.66", "F1–F(l) 3.05"], "structure_Å": "F1 0.00 0.00 2.10; H2 1.02 0.18 2.23; Ru(s) -0.28 0.37 -0.04; F(l) 2.30 0.40 2.00; F(l) -0.39 2.59 1.67; F(l) -3.01 0.42 1.89"}, "notes": ["HF* is bound differently on the clean face (no bond to the slab), so the two faces' values are of unlike states."], "doubts": ["Some of these results are doubtful; see the notes after them."], "notes_on_the_results": {"doubts": ["In rev-vdW-DF2 2 of 3 starts of HF* didn't stay as they were. The lowest of those bonded to a spectator, or changed or pushed off one, 0.15 eV below the given state, which may be short-lived."]}, "run_times": ["a search for a fragment's layers with the learned potential PET-MAD (88 atoms): 1,569 s on 16 vCPUs (AMD EPYC).", "anneals by molecular dynamics, and relaxations with a learned potential, and not DFT (74 atoms): 100 s on one shared H100.", "relaxations with a learned potential, and not DFT, 2 runs (74 to 76 atoms): 1 to 2 s each on one shared H100.", "rev-vdW-DF2 relaxation of a slab in our DFT code, 7 runs (74 to 76 atoms): 46 to 591 s each on 16 vCPUs (AMD EPYC, Intel Xeon).", "rev-vdW-DF2 single point on a slab in our DFT code, with a search for lower electronic states, 3 runs (74 to 76 atoms): 87 to 319 s each on 16 vCPUs (AMD EPYC, Intel Xeon).", "a search for a fragment's poses with the learned potential PET-MAD (66 atoms): 107 s on 16 vCPUs (AMD EPYC).", "a search for a fragment's poses among spectators with the learned potential PET-MAD (76 atoms): 398 s on 16 vCPUs (Intel Xeon).", "r²SCAN+rVV10 single point on a slab in our DFT code, with a search for lower electronic states, 2 runs (74 to 76 atoms): 110 to 230 s each on 16 vCPUs (AMD EPYC).", "optB88-vdW single point on a slab in our DFT code, with a search for lower electronic states, 2 runs (74 to 76 atoms): 39 to 89 s each on 16 vCPUs (AMD EPYC, Intel Xeon).", "RPBE single point on a slab in our DFT code, with a search for lower electronic states, 2 runs (74 to 76 atoms): 26 to 54 s each on 16 vCPUs (AMD EPYC, Intel Xeon).", "rev-vdW-DF2 force constants of an adsorbate by finite differences in our DFT code (76 atoms): 197 s on 16 vCPUs (AMD EPYC)."]}